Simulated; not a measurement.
{"formula": "MgHgTe2", "space_group": "I-42d", "property": "Seebeck coefficient against doping and temperature", "of": {"carriers": "holes"}, "method": {"name": "Boltzmann equation at a constant relaxation time, on r²SCAN's bands with spin–orbit coupling and without rVV10", "program": "The DFT code and BoltzTraP2 26.3.1", "known_error": "In our only tests with gaps over 1 eV in r²SCAN, on three oxides and TiCoSb, whose gaps reach 2.2 eV, it fell short of all 14 measured coefficients, typically by a third."}, "notes": ["BoltzTraP2 interpolated the bands from 126 k-points that symmetry leaves distinct, and misses further points near the edges by about 1 meV.", "Each mass is that of one parabolic band with as many holes and the same conductivity or Seebeck coefficient.", "The values without an axis are for grains of all orientations side by side.", "While one sign of carrier conducts, the coefficient depends on how the relaxation time changes with energy, and not on its length. The second set of values has scattering in proportion to the density of states, which in doped crystals missed measurements by more, nearly always falling short, and sometimes had the wrong sign.", "The highest power factor is sought among the dopings of 10¹⁷ to 10²¹ per cm³ that give the coefficient the carriers' own sign, and leave the Fermi level within 0.5 eV of the gap.", "Doping only moves the Fermi level in the static crystal's bands, which is crude at 10²¹ per cm³. Phonon drag and polarons are left out, and whether the crystal can be so doped or so heated isn't calculated.", "The remaining notes are on the crystal's structure and ground state.", "The gap in r²SCAN+rVV10 is typically 20 to 30% too narrow, by our tests.", "With spin–orbit coupling a gap in r²SCAN+rVV10 is usually too narrow, so it needn't be nearer the real one than the gap without."], "caution": "Some of these results are doubtful; see the notes after them.", "structure": {"cell": {"a": 6.464, "c": 13.029}, "sites": [["Mg", "4a", 0, 0, 0], ["Hg", "4b", 0, 0, 0.5], ["Te", "8d", 0.2431, 0.25, 0.125]], "relaxed_in": "r²SCAN+rVV10", "starting_structure": "a calculated one from the Alexandria database"}, "values": {"net_doping_per_cm3": [1e+18, 1e+19, 1e+20, 1e+21], "seebeck_coefficient_microvolt_per_K": {"300 K": [494, 299, 126, 37], "600 K": [590, 393, 205, 74], "900 K": [640, 452, 260, 105]}, "seebeck_coefficient_with_scattering_by_density_of_states_microvolt_per_K": {"300 K": [436, 244, 84, 11], "600 K": [529, 333, 149, 28], "900 K": [415, 384, 195, 46]}, "seebeck_coefficient_by_axis_microvolt_per_K": {"a": {"300 K": [494, 299, 125, 37], "600 K": [590, 392, 204, 72], "900 K": [638, 450, 258, 100]}, "c": {"300 K": [495, 299, 126, 38], "600 K": [591, 394, 206, 78], "900 K": [644, 455, 263, 113]}}, "conductivity_over_relaxation_time_1e18_per_ohm_m_s": {"300 K": [0.042, 0.42, 4.1, 32], "600 K": [0.04, 0.39, 3.8, 32], "900 K": [0.037, 0.37, 3.6, 30]}, "conductivity_over_relaxation_time_by_axis_1e18_per_ohm_m_s": {"a": {"300 K": [0.042, 0.42, 4.1, 32], "600 K": [0.039, 0.39, 3.8, 31], "900 K": [0.036, 0.36, 3.5, 29]}, "c": {"300 K": [0.043, 0.43, 4.2, 33], "600 K": [0.04, 0.4, 3.9, 33], "900 K": [0.038, 0.38, 3.7, 32]}}, "undoped_seebeck_coefficient_microvolt_per_K": {"600 K": -574, "900 K": -368}, "undoped_seebeck_coefficient_with_scattering_by_density_of_states_microvolt_per_K": {"600 K": -875, "900 K": -580}, "undoped_seebeck_coefficient_by_axis_microvolt_per_K": {"a": {"600 K": -584, "900 K": -380}, "c": {"600 K": -553, "900 K": -343}}, "undoped_conductivity_over_relaxation_time_1e18_per_ohm_m_s": {"600 K": 0.00014, "900 K": 0.0073}, "undoped_conductivity_over_relaxation_time_by_axis_1e18_per_ohm_m_s": {"a": {"600 K": 0.00014, "900 K": 0.0074}, "c": {"600 K": 0.00013, "900 K": 0.007}}, "undoped_carriers_of_each_sign_per_cm3": {"600 K": 600000000000000.0, "900 K": 3.7e+16}, "fermi_level_below_the_valence_band_top_eV": {"300 K": [-0.08, -0.02, 0.07, 0.3], "600 K": [-0.22, -0.1, 0.04, 0.29], "900 K": [-0.39, -0.21, -0.01, 0.27]}, "conductivity_mass_in_electron_masses": {"300 K": [0.66, 0.67, 0.69, 0.87], "600 K": [0.71, 0.71, 0.73, 0.89], "900 K": [0.77, 0.77, 0.79, 0.93]}, "seebeck_mass_in_electron_masses": {"300 K": [1.0, 1.0, 1.0, 1.2], "600 K": [1.1, 1.1, 1.1, 1.3], "900 K": [1.1, 1.1, 1.1, 1.3]}, "highest_power_factor_over_relaxation_time_1e10_W_per_m_K2_s": {"300 K": 6.5, "600 K": 19, "900 K": 34}, "doping_at_that_power_factor_per_cm3": {"300 K": 9e+19, "600 K": 3e+20, "900 K": 6e+20}, "seebeck_coefficient_at_that_power_factor_microvolt_per_K": {"300 K": 131, "600 K": 123, "900 K": 130}, "gap_of_these_bands_eV": 1.05}, "ground_state": {"method": "r²SCAN+rVV10", "program": "dft", "energy_above_hull_meV_per_atom": 15, "magnetic_order": "none"}, "notes_on_the_results": {"notes": ["The bands have a gap of 1.05 eV, against a gap of 1.30 eV without spin–orbit coupling.", "Within 0.3 eV of their top, the valence bands have maxima at Γ (one valley, shared by 2 bands).", "The undoped values hang on the gap, and the coefficient above all on the assumption that electrons and holes have the same relaxation time. At 600 and 900 K they hold only for a perfect crystal, since a real one's defects can outnumber so few carriers. At 600 K the coefficient can be tens of μV/K off, since the sums count no state over 18 kT from the Fermi level. At 300 K the gap is too wide for the sums to give them."]}, "run_times": {"this_property": ["r²SCAN single point, 2 runs (8 atoms): 9 s (32 k-points) and 13 s (147 k-points) on 4 vCPUs (AMD EPYC).", "r²SCAN single point with band energies, 2 runs (8 atoms, 32 k-points): 9 s (bands at 3 k-points) and 13 s (bands at 39 k-points) on 4 vCPUs (AMD EPYC).", "r²SCAN+SOC single point with band energies, 4 runs (8 atoms, 32 k-points): from 11 s (bands at 17 k-points) to 26 s (bands at 70 k-points) on 16 vCPUs (AMD EPYC), summing to 76 s.", "BoltzTraP2, band interpolation and Boltzmann transport (8 atoms, 12 bands, 126 irreducible k-points): 9 s on 4 vCPUs (AMD EPYC).", "BoltzTraP2, band interpolation and search for valleys (8 atoms, 12 bands, 126 irreducible k-points): 9 s on 4 vCPUs (AMD EPYC).", "Together these used 24 vCPU-minutes."]}}